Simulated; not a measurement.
{"formula": "CaHfO3", "space_group": "Pnma", "property": "band gap", "method": {"name": "HSE06, without phonons or spin–orbit coupling, but for the values that name the coupling", "program": "dft"}, "notes": ["The change that spin–orbit coupling makes to the gap is from HSE06 made self-consistent with it."], "structure": {"cell": {"a": 5.734, "b": 7.969, "c": 5.556}, "sites": [["Ca", "4c", 0.0501, 0.25, 0.4873], ["Hf", "4a", 0, 0, 0], ["O", "4c", 0.4618, 0.25, 0.6038], ["O", "8d", 0.2011, 0.5548, 0.6985]], "relaxed_in": "r²SCAN", "starting_structure": "a calculated one from the Materials Project"}, "values": {"band_gap_eV": 6.15, "gap_type": "direct", "valence_top_at": "Γ", "conduction_bottom_at": "Γ", "least_direct_gap_eV": 6.15, "band_gap_with_spin_orbit_eV": 6.09, "least_direct_gap_with_spin_orbit_eV": 6.09}, "ground_state": {"method": "r²SCAN", "program": "dft", "energy_above_hull_meV_per_atom": 0, "band_gap_eV": 5.04, "band_gap_with_spin_orbit_eV": 4.98, "magnetic_order": "none"}, "notes_on_the_results": {"on_the_method": {"known_error": "In our tests on 19 crystals other than halides to which it gave over 6 eV, HSE06 missed the measured gap, mostly an edge of absorption, by 0.65 eV on average, and was usually too narrow."}}, "run_times": {"this_property": ["HSE06 single point with band energies (20 atoms, 24 k-points, bands at 1 k-point): 51 s on 16 vCPUs (AMD EPYC).", "HSE06 single point (20 atoms, 3×3×3 k-mesh): 52 s on 16 vCPUs (AMD EPYC).", "HSE06+SOC single point (20 atoms, 3×3×3 k-mesh): 4.9 min on 16 vCPUs (AMD EPYC).", "Together these used 1.8 vCPU-hours."]}}